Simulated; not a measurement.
{"formula": "Mg2Al2Se3S2", "space_group": "P-3m1", "property": "infrared spectrum", "method": {"name": "r²SCAN+rVV10, from the harmonic vibrations at Γ and the Born charges, with the response to a field in r²SCAN", "program": "dft", "known_error": "In our tests of r²SCAN on 200 measured infrared and Raman lines of 41 crystals, half of the frequencies were within 1.6% and nine in ten within 7%, soft ones worst, but no intensity was compared with a measurement."}, "notes": ["By symmetry, the optical modes are 4A1g + 4Eg, seen in Raman spectra alone; and 4A2u + 4Eu, seen in infrared spectra alone.", "Only a few kinds of bond are examined in naming a mode's motion, so it may also stretch others.", "The lines are at their harmonic, transverse frequencies. Stability away from Γ wasn't calculated. Intensities are areas, averaged over directions and for a mole of the formula as it's written. A relative one has the largest as 100, and is null where symmetry forbids the line. Brackets give the direction of the field that is absorbed. Only the main shares of the kinetic energy are given.", "The remaining notes are on the crystal's structure and ground state.", "The gap in r²SCAN+rVV10 is typically 20 to 30% too narrow, by our tests."], "structure": {"cell": {"a": 3.814, "c": 15.684}, "sites": [["Mg", "2d", "1/3", "2/3", 0.1021], ["Al", "2d", "1/3", "2/3", 0.6762], ["Se", "1a", 0, 0, 0], ["Se", "2d", "1/3", "2/3", 0.3925], ["S", "2d", "1/3", "2/3", 0.8142]], "relaxed_in": "r²SCAN+rVV10", "starting_structure": "a calculated one, made by putting other elements into a structure from the Materials Project or the Crystallography Open Database and relaxing it with the learned potential PET-OMat"}, "values": {"infrared_active_lines": 8, "strongest_line_cm-1": 296, "its_intensity_km_per_mol": 1415, "total_intensity_km_per_mol": 3611, "highest_polar_longitudinal_frequency_cm-1": 578, "lines": [{"frequency_cm-1": 40, "symmetry": "Eg", "relative_intensity": null, "raman_active": true, "kinetic_energy": "Se 72%, Al 24%"}, {"frequency_cm-1": 54, "symmetry": "Eu (⊥ c)", "relative_intensity": 0, "raman_active": false, "kinetic_energy": "Se 66%"}, {"frequency_cm-1": 83, "symmetry": "A1g", "relative_intensity": null, "raman_active": true, "kinetic_energy": "Se 68%, Al 16%"}, {"frequency_cm-1": 104, "symmetry": "Eg", "relative_intensity": null, "raman_active": true, "kinetic_energy": "S 63%, Mg 33%"}, {"frequency_cm-1": 128, "symmetry": "Eu (⊥ c)", "relative_intensity": 4, "raman_active": false, "kinetic_energy": "Se 49%, S 40%"}, {"frequency_cm-1": 135, "symmetry": "A2u (∥ c)", "relative_intensity": 0, "raman_active": false, "kinetic_energy": "Se 89%"}, {"frequency_cm-1": 239, "symmetry": "A1g", "relative_intensity": null, "raman_active": true, "kinetic_energy": "S 35%, Se 29%, Mg 22%"}, {"frequency_cm-1": 240, "symmetry": "A2u (∥ c)", "relative_intensity": 11, "raman_active": false, "kinetic_energy": "Se 42%, Mg 24%, S 21%"}, {"frequency_cm-1": 249, "symmetry": "Eu (⊥ c)", "relative_intensity": 74, "raman_active": false, "kinetic_energy": "Mg 63%, S 34%", "motion": "stretches Mg–S"}, {"frequency_cm-1": 252, "symmetry": "Eg", "relative_intensity": null, "raman_active": true, "kinetic_energy": "Mg 66%, S 33%", "motion": "stretches Mg–S"}, {"frequency_cm-1": 296, "symmetry": "Eg", "relative_intensity": null, "raman_active": true, "kinetic_energy": "Al 75%, Se 24%", "motion": "stretches Al–Se"}, {"frequency_cm-1": 296, "symmetry": "Eu (⊥ c)", "relative_intensity": 100, "raman_active": false, "kinetic_energy": "Al 75%, Se 24%", "motion": "stretches Al–Se"}, {"frequency_cm-1": 321, "symmetry": "A2u (∥ c)", "relative_intensity": 21, "raman_active": false, "kinetic_energy": "Mg 55%, S 27%", "motion": "stretches Mg–S"}, {"frequency_cm-1": 350, "symmetry": "A1g", "relative_intensity": null, "raman_active": true, "kinetic_energy": "Mg 74%", "motion": "stretches Mg–S"}, {"frequency_cm-1": 545, "symmetry": "A2u (∥ c)", "relative_intensity": 44, "raman_active": false, "kinetic_energy": "Al 63%, S 36%", "motion": "stretches Al–S"}, {"frequency_cm-1": 577, "symmetry": "A1g", "relative_intensity": null, "raman_active": true, "kinetic_energy": "Al 60%, S 39%", "motion": "stretches Al–S"}]}, "ground_state": {"method": "r²SCAN+rVV10", "program": "dft", "energy_above_hull_meV_per_atom": 1, "magnetic_order": "none"}, "notes_on_the_results": {"notes": ["The Born charges, as means over directions and each element's atoms, are 2.24 for Mg, 2.45 for Al, −1.88 for Se and −1.87 for S. A line's dipole needn't follow from the mean Born charges, since their principal values run from −2.41 to −0.87 for Se and from −2.36 to −1.62 for S."]}, "run_times": {"this_property": ["r²SCAN+rVV10 finite-difference Γ-point phonons with their ground state (9 atoms, 98 k-points): 41 s on 16 vCPUs (Intel Xeon).", "r²SCAN DFPT permittivity and Born charges with their ground state (9 atoms, 98 k-points, further k-points of its own for the field's response): 47 s on 4 vCPUs (Intel Xeon 6975P-C).", "Together these used 14 vCPU-minutes."]}}